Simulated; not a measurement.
{"formula": "FrVS3", "space_group": "P-1", "property": "band gap", "method": {"name": "HSE06, without phonons or spin–orbit coupling, but for the values that name the coupling", "program": "dft", "known_error": "In our tests on 44 magnetic insulators of 3d metals, HSE06 missed the measured gap, mostly an edge of absorption, by 0.7 eV on average, and was usually too wide."}, "notes": ["Whether the gap is direct is judged in the zone of the magnetic cell, which is twice as large as the crystal's primitive cell and folds its bands.", "HSE06 can open a false gap in a magnetic chalcogenide, pnictide or intermetallic compound of V, Cr, Fe, Co or Ni that is really a metal, or make a real gap far too wide: in one of our tests three times the measured one.", "That is with the moments along c, and is only an estimate, since a magnet's band edges may be other states in the two methods.", "The remaining notes are on the crystal's structure and ground state.", "Nearly all the compounds of Fr from which the hull is built are copies of like elements' compounds, so a missing competing phase is likelier than usual.", "r²SCAN+rVV10 can choose the wrong magnetic order, or give one to a crystal that really has none."], "caution": "The crystal's structure or ground state is in some doubt; see the notes after the results.", "structure": {"cell": {"a": 5.961, "b": 7.119, "c": 8.059, "alpha": 118.53, "beta": 91.78, "gamma": 107.98}, "sites": [["Fr", "2i", 0.291, 0.2971, 0.1372], ["V", "2i", 0.2236, 0.9368, 0.5042], ["S", "2i", 0.1614, 0.6482, 0.5794], ["S", "2i", 0.1614, 0.2589, 0.6849], ["S", "2i", 0.4058, 0.9126, 0.265]], "relaxed_in": "r²SCAN+rVV10", "starting_structure": "a guess, made by putting other elements into another crystal's structure, with its cell estimated from like compounds, by learned potentials and a fit to DFT's volumes"}, "values": {"band_gap_eV": 1.61, "gap_type": "direct", "least_direct_gap_eV": 1.61, "band_gap_with_spin_orbit_eV": 1.61}, "ground_state": {"method": "r²SCAN+rVV10", "program": "dft", "energy_above_hull_meV_per_atom": 13, "band_gap_eV": 0.53, "band_gap_with_spin_orbit_eV": 0.53, "magnetic_order": "antiferromagnetic"}, "notes_on_the_results": {"notes": ["HSE06 was started in more than one way, since it can stay in whichever state of an open shell it begins with.", "The run that is given began from a filling of the orbitals that a search in PBEsol+U had found, with a U on the d or f orbitals in its semilocal first stage alone.", "It ends 3.5 meV per atom below the state that HSE06 reaches from r²SCAN+rVV10's moments alone, on the same structure.", "Its orbitals have less symmetry than the structure, which wasn't relaxed in that state.", "A distortion would probably widen the gap, and an edge may lie at only some of the k-points that the structure makes equivalent.", "Spin–orbit coupling doesn't change the gap in r²SCAN+rVV10 on this structure, and so is taken not to change HSE06's.", "The remaining notes are on the crystal's structure and ground state.", "The crystal's relaxation moved far from the starting structure."]}, "run_times": {"this_property": ["HSE06 single point with band energies (20 atoms, 8 k-points, bands at 5 k-points, spin-polarised): 35 s on 32 vCPUs (Intel Xeon).", "PBEsol+U single point (20 atoms, 6 k-points, spin-polarised): 11 s on 4 vCPUs (AMD EPYC).", "PBEsol+U single point (20 atoms, 6 k-points, spin-polarised): 28 s on 16 vCPUs (Intel Xeon).", "PBEsol+U search for the lowest filling of the orbitals (20 atoms, 6 k-points, spin-polarised, light settings): 6.7 min on 4 vCPUs (Intel Xeon).", "HSE06 single point with band energies (20 atoms, 8 k-points, bands at 5 k-points, spin-polarised): 8.9 min on 32 vCPUs (Intel Xeon).", "Together these used 5.6 vCPU-hours."]}}